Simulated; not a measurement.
{"formula": "Tl2TeBr6", "space_group": "P4/mnc", "property": "the gap in a hybrid whose share of exact exchange follows the crystal's screening", "method": {"name": "a dielectric-dependent hybrid, starting from the crystal as relaxed in r²SCAN+rVV10", "program": "dft", "run_in": "DD-r²SCANH with spin–orbit coupling", "in_general": "DD-r²SCANH is r²SCAN with a share 1/ε∞ of exact exchange at every range. Elements beyond Ni bring spin–orbit coupling, except beside some lanthanides. Zero-point motion, narrowing wide gaps by up to 1 eV, is omitted. Allowing for both, over 39 solids (Riemelmoser et al., 2026, Nat. Commun. 17, 8323) its mean error was 0.1 eV for gaps under 4.5 eV and 0.4 above. HSE06 rivals it only below 2 eV. The DFT code gives the permittivity and the levels, and our own scripts find the band edges among them.", "caveats": ["This hybrid has no fitted number, but its authors chose r²SCAN as its base by agreement with measured band gaps, and this crystal may have been among those compared."]}, "structure": {"cell": {"a": 7.28, "c": 10.987}, "sites": [["Tl", "4d", 0, 0.5, 0.25], ["Te", "2a", 0, 0, 0], ["Br", "4e", 0, 0, 0.2476], ["Br", "8h", 0.2052, 0.3097, 0]], "relaxed_in": "r²SCAN+rVV10", "starting_structure": "a measured one from the Crystallography Open Database"}, "values": {"band_gap_by_DD-r²SCANH_in_eV": 2.95, "excess_of_the_least_direct_gap_over_the_band_gap_by_DD-r²SCANH_in_eV": 0.18, "electronic_permittivity_by_r²SCAN": 5.15}, "notes_on_the_results": {"notes": ["The DFT code calculated the crystal as relaxed in r²SCAN+rVV10, with no atom moved, in the dielectric-dependent hybrid DD-r²SCANH, which here is r²SCAN with 19.4% exact exchange at every range.", "That share is the inverse of the electronic permittivity, which by perturbation theory in r²SCAN is 5.15, the mean of the principal values 5.14, 5.14 and 5.16.", "Band gap in DD-r²SCANH, with spin–orbit coupling: 2.95 eV, indirect, from Γ to R. The least direct gap is 3.13 eV, at Γ. Without the coupling the band gap is 3.13 eV. The change that the coupling makes was found on a coarser k-mesh."]}, "run_times": {"this_calculation": ["r²SCAN DFPT permittivity and Born charges with their ground state (18 atoms, 36 k-points, further k-points of its own for the field's response): 39 s on 16 vCPUs (Intel Xeon).", "r²SCAN-based global hybrid single point with band energies (18 atoms, 32 k-points, bands at 1 k-point): 46 s on 32 vCPUs (AMD EPYC).", "r²SCAN-based global hybrid single point with band energies (18 atoms, 8 k-points, bands at 4 k-points): 64 s on 16 vCPUs (AMD EPYC).", "r²SCAN+SOC single point with band energies (18 atoms, 18 k-points, with a search for the band edges over many further k-points): 24 s on 16 vCPUs (Intel Xeon).", "r²SCAN-based global hybrid+SOC single point with band energies (18 atoms, 8 k-points, bands at 1 k-point): 3.0 min on 32 vCPUs (Intel Xeon).", "Together these used 2.5 vCPU-hours."]}}